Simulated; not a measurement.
{"formula": "Rb3CdH5", "space_group": "I4/mcm", "property": "orbital make-up of the electronic states", "method": {"name": "r²SCAN, with Löwdin's projections of the states", "program": "our DFT code", "known_error": "In our tests on 61 crystals, our DFT code and VASP agreed within 0.05 eV on a centre and 1 point on a share nine times in ten, but another choice of orbitals often changes a share by 10 to 60% of itself, and typically moves a centre by 0.1 eV, or by 0.3 for an early metal's d and 0.7 for a metal's p."}, "notes": ["Our DFT code projects the states on free atoms' orbitals, made orthogonal by Löwdin's method, and our own script averages over energy, so counts and shares are approximate.", "A shell's centre is the mean energy of the middle 80% of its filled states, over all its element's atoms, and its marks are the means around their 10% and 90% points. Its count includes its share of the bonds, so a formally empty shell has one too.", "In our tests against measurement (in arXiv:1505.05245 and arXiv:2007.11150), r²SCAN put the d states of Zn and Cd 1.6 to 3.2 eV too high.", "Energies are from the valence-band top, and states are counted down to −12 eV, or −17 for Rb 4p and Cd 4d. A shell may have gaps between its marks, so its centre is a mean and needn't be a level. Weight in a distant band can pull a mark far out, and the centre too.", "The shares of the highest filled and the lowest empty state are means over any states that are degenerate with them. Those within 0.3 eV can differ, since a flatter band nearby can outweigh that state.", "These states are calculated without spin–orbit coupling, which would split Rb 4p.", "The remaining notes are on the crystal's structure and ground state.", "The gap in r²SCAN is typically 20 to 30% too narrow, by our tests."], "caution": "Some of these results are doubtful; see the notes after them.", "structure": {"cell": {"a": 7.958, "c": 12.14}, "sites": [["Rb", "4a", 0, 0, 0.25], ["Rb", "8h", 0.1797, 0.6797, 0], ["Cd", "4b", 0, 0.5, 0.25], ["H", "4c", 0, 0, 0], ["H", "16l", 0.1295, 0.6295, 0.3409]], "relaxed_in": "r²SCAN", "starting_structure": "a calculated one from the Alexandria database"}, "values": {"filled_shells": {"Rb 4p": {"electrons_per_atom": 6.0, "centre_eV": -10.76, "lower_mark_eV": -11.0, "upper_mark_eV": -10.5}, "Cd 4d": {"electrons_per_atom": 10.0, "centre_eV": -7.53, "lower_mark_eV": -7.7, "upper_mark_eV": -7.0}, "H 1s": {"electrons_per_atom": 1.6, "centre_eV": -1.57, "lower_mark_eV": -5.2, "upper_mark_eV": -0.4}}, "shares_within_0.3_eV_of_the_valence_band_top_percent": {"H 1s": 86, "the rest": 13}, "shares_within_0.3_eV_of_the_conduction_band_bottom_percent": {"H 1s": 4, "the rest": 96}, "shares_of_the_highest_filled_state_percent": {"H 1s": 94, "the rest": 6}, "shares_of_the_lowest_empty_state_percent": {"H 1s": 1, "the rest": 99}}, "ground_state": {"method": "r²SCAN", "program": "our DFT code", "energy_above_hull_meV_per_atom": 0, "magnetic_order": "none"}, "notes_on_the_results": {"notes": ["The highest energy at which Rb 4p holds most of the states is −10.48 eV, and the next band begins 2.75 eV above that.", "The rest of the states lies in shells that aren't named, such as most elements' outer s, or in no orbital, as between the atoms. At the conduction-band bottom it is so large that the named shells are a poor description. Most metals' empty p shells aren't projected on, so their neighbours' counts and shares take in part of that weight."]}, "run_times": {"this_property": ["Our DFT code, r²SCAN single point with density of states (18 atoms, 4×4×4 k-mesh, 9×9×9 k-mesh for the density of states): 30 s on 16 vCPUs (Intel Xeon)."]}}